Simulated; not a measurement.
{"formula": "CaCu(CO3)2", "space_group": "P-1", "property": "effective masses", "method": {"name": "r²SCAN without spin–orbit coupling or phonons, as the bare bands' conductivity masses, averaged over each edge's carriers at 300 K", "program": "The DFT code and BoltzTraP2 26.3.1", "known_error": "We have no test on magnets or on bands as narrow as its electrons' and holes', whose masses depend strongly on the functional, and whose real carriers often hop as small polarons."}, "notes": ["A carrier's mass is the harmonic mean over directions.", "The distance to the next band is the least at one k-point, among the states within 0.1 eV of the edge.", "A density-of-states mass is that of one band with both spins which would hold as many carriers.", "The moments are held in their order, which a real crystal may have lost at 300 K. Another order, even of nearly the same energy, can halve or double a heavy mass.", "Values are capped at 50 mₑ. A heavier mass is only rough, and the interpolation's noise can make it far too light.", "Coordinates of k are in the reciprocal axes of the conventional cell.", "The remaining notes are on the crystal's structure and ground state.", "r²SCAN can choose the wrong magnetic order, or give one to a crystal that really has none."], "caution": "Some of these results are doubtful; see the notes after them.", "values": {"electron_mass_mₑ": 19, "electron_masses_by_direction_mₑ": {"at 3° from a": 7.7, "at 21° from [01−1]": "over 50", "at 13° from the normal to the ac plane": "over 50"}, "electron_density_of_states_mass_mₑ": 18, "effective_density_of_conduction_states_at_300_K_per_cm3": 1.9e+21, "conduction_bottom_at": "zone-boundary point k = (0.5, 0, 0)", "distance_to_the_next_conduction_band_of_its_spin_eV": 3.45, "distance_to_the_conduction_bottom_of_the_other_spin_eV": 3.45, "hole_mass_mₑ": 4.3, "hole_masses_by_direction_mₑ": {"at 11° from the normal to the ac plane": 2.4, "at 22° from a": 5.4, "at 7° from c": 12}, "hole_density_of_states_mass_mₑ": 2.8, "effective_density_of_valence_states_at_300_K_per_cm3": 1.1e+20, "valence_top_at": "zone-boundary point k = (0, 0.5, 0)", "distance_to_the_next_valence_band_of_its_spin_eV": 0.71, "distance_to_the_valence_top_of_the_other_spin_eV": 0.17}, "structure": {"cell": {"a": 4.597, "b": 4.924, "c": 5.842, "alpha": 92.58, "beta": 109.4, "gamma": 116.87}, "sites": [["Ca", "1a", 0, 0, 0], ["Cu", "1g", 0, 0.5, 0.5], ["C", "2i", 0.4942, 0.2789, 0.73], ["O", "2i", 0.2253, 0.3056, 0.7295], ["O", "2i", 0.2386, 0.478, 0.2821], ["O", "2i", 0.4941, 0.026, 0.7552]], "relaxed_in": "r²SCAN", "starting_structure": "a calculated one from the Alexandria database"}, "ground_state": {"method": "r²SCAN", "program": "dft", "energy_above_hull_meV_per_atom": 2, "magnetic_order": "ferromagnetic", "kind_of_order_is_decided_in_this_method": false}, "notes_on_the_results": {"notes": ["Electrons, whose edge lies at the zone-boundary point k = (0.5, 0, 0): 7.69 mₑ at 3° from a, 55 at 21° from [01−1] and 100 at 13° from the normal to the ac plane, with a harmonic mean of 19.0. Their density-of-states mass, that of one band with both spins which would hold as many carriers as all their valleys do, is 17.7 mₑ. At the edge's own wavevector, the next band of its spin lies 4.00 eV higher. Among the states within 0.1 eV of the edge, that vertical distance falls to about 3.45 eV. The other spin's edge lies about 3.45 eV higher.", "HSE06 puts the valence top at zone-boundary point k = (0.5, −0.5, 0), so the holes' masses may differ from these.", "The gap of these bands, 1.47 eV, is well under HSE06's, 3.82, but HSE06 can overstate the gaps of such compounds, so either may be the nearer.", "The remaining notes are on the crystal's structure and ground state.", "The crystal's relaxation began in space group R-3 with 10 atoms in the primitive cell, and didn't keep that symmetry.", "The magnetic order is undecided, since the lowest states are too close to rank with confidence.", "Without a U, the gap in r²SCAN of a compound with moments on an open d shell can be several times too narrow."]}, "run_times": {"this_property": ["r²SCAN single point with band energies, 5 runs (10 atoms, 384 k-points, spin-polarised): from 15 s (bands at 1 k-point) to 41 s (bands at 284 k-points) on 16 vCPUs (AMD EPYC), summing to 2.1 min.", "BoltzTraP2, band interpolation and Boltzmann transport (10 atoms, 3 bands, 547 irreducible k-points): 8 s on 4 vCPUs (AMD EPYC).", "Together these used 35 vCPU-minutes."]}}